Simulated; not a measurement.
{"formula": "TlAs4F13", "space_group": "I-4", "property": "relaxed structure and formation energy", "method": {"name": "r²SCAN", "program": "our DFT code", "known_error": "On oxides and halides in our tests, it missed measured formation enthalpies by 0.07 eV per atom and volumes by 1% on average. Its competing phases and elements may have used any of our builds. Put on one zero, their energies agreed within 0.13 meV per atom in nine of ten, but about one magnetic run in fifty ended in another state."}, "notes": ["A learned potential took the relaxation's first steps, and DFT finished it. No distortion of lower symmetry was looked for, except any that an order of spins or orbitals brings, so the crystal may be unstable against one.", "The values with spin–orbit coupling rest on a further run, with no atom moved. All the others leave it out. In our tests on six compounds, our DFT code and VASP differed by 0.01 eV per atom on average in the coupling's effect on the formation energy.", "The hull is built from a list of measured and predicted phases of these elements, in the same method. Most of those were relaxed by a learned potential and then loosely by DFT, which in a few left the potential's cell as it was.", "Without spin–orbit coupling, which lowers free atoms of Tl, Pb, Bi and Po, the cohesive energy is too high.", "A label such as F1 counts that element's sites, in the structure's order.", "The formation energy is relative to hcp Tl, black As (not its usual form) and F₂ molecules.", "Our list of phases has no other structure of this formula, so none was compared.", "Without spin–orbit coupling, the gap in r²SCAN of a halide of Tl or Pb is typically about 10% too narrow.", "With spin–orbit coupling a gap in r²SCAN is usually too narrow, so it needn't be nearer the real one than the gap without."], "structure": {"cell": {"a": 9.486, "c": 6.458}, "sites": [["Tl", "2a", 0, 0, 0], ["As", "8g", 0.0103, 0.3028, 0.4885], ["F", "2c", 0, 0.5, 0.25], ["F", "8g", 0.074, 0.1619, 0.6476], ["F", "8g", 0.0879, 0.6455, 0.9179], ["F", "8g", 0.1088, 0.237, 0.2816]], "relaxed_in": "r²SCAN", "before_relaxation": {"source": "a guess, made by putting other elements into another crystal's structure, and relaxing or resizing it with learned potentials", "space_group": "I-4", "cell": {"a": 9.483, "c": 6.463}, "sites": [["Tl", "2a", 0, 0, 0], ["As", "8g", 0.009, 0.3032, 0.4899], ["F", "2c", 0, 0.5, 0.25], ["F", "8g", 0.073, 0.1616, 0.6491], ["F", "8g", 0.0874, 0.6434, 0.9129], ["F", "8g", 0.1106, 0.2383, 0.2846]]}}, "values": {"formation_energy_eV_per_atom": -2.251, "energy_above_hull_meV_per_atom": 0, "cohesive_energy_eV_per_atom": 3.64, "band_gap_eV": 5.83, "gap_is_direct": false, "least_direct_gap_eV": 6.06, "density_g_per_cm3": 4.29, "volume_Å3_per_atom": 16.14, "magnetic_order": "none", "formation_energy_with_spin_orbit_eV_per_atom": -2.238, "band_gap_with_spin_orbit_eV": 5.6, "least_direct_gap_with_spin_orbit_eV": 5.78, "dimensions_of_bonding": 3, "is_polar": false, "nearest_neighbours_Å": {"As–F": 1.75, "Tl–F": 2.83}, "neighbours": {"Tl": "8 F (4 at 2.83 and 4 at 3.07 Å) [4 more F at 3.51 Å]", "As": "4 F (3 at 1.75 to 1.79 and 1 at 2.43 Å) [AsF₃ trigonal pyramid]", "F1": "4 As at 2.43 Å", "F2": "1 As at 1.79 Å and 1 Tl at 2.83 Å (As–F–Tl 141°)", "F3": "1 As at 1.76 Å", "F4": "1 As at 1.75 Å and 1 Tl at 3.07 Å (As–F–Tl 122°)"}, "lowest_mixture_of_other_formulas": [{"formula": "TlAs2F7", "space_group": "P2_1/c", "share_of_atoms": 0.556, "formation_energy_eV_per_atom": -2.216, "structure_is_by_analogy": true}, {"formula": "AsF3", "space_group": "Pna2_1", "share_of_atoms": 0.444, "formation_energy_eV_per_atom": -2.271, "structure_is_from": "the Materials Project"}], "energy_above_that_mixture_meV_per_atom": -11}, "notes_on_the_results": {"notes": ["Through its 8 F, Tl shares corners with 8 As. Through its 4 F, As shares corners with 2 Tl and 3 As (As–F–As 101 to 114°).", "The relaxed crystal is itself among the listed phases, one built by analogy with a form of TlSb₄F₁₃.", "No moments survive from a start with parallel spins.", "The band gap is indirect, from a point near k = (0, 0, 0.2) to the zone-boundary point k = (1, 0, 0). The least direct gap lies at a point near k = (0.11, 0.11, 0.33). Here k is in the reciprocal axes of the conventional cell."]}, "run_times": {"relaxation_and_ground_state": ["The learned potential PET-MAD, first guess at the structure, which DFT may not use (18 atoms): 11 s on 4 vCPUs (AMD EPYC).", "Our DFT code, r²SCAN single point, 2 runs (18 atoms): 8 s (3×3×3 k-mesh) and 14 s (32 k-points, spin-polarised) on 4 vCPUs (AMD EPYC).", "Our DFT code, r²SCAN relaxation (18 atoms, 32 k-points, 8 steps): 25 s on 4 vCPUs (AMD EPYC).", "Our DFT code, r²SCAN relaxation (18 atoms, 160 k-points, 2 steps): 11 s on 16 vCPUs (AMD EPYC).", "Our DFT code, r²SCAN single point with band energies (18 atoms, 32 k-points, bands at 45 k-points): 12 s on 16 vCPUs (AMD EPYC).", "Our DFT code, r²SCAN single point with band energies (18 atoms, 32 k-points, bands at 24 k-points): 21 s on 4 vCPUs (AMD EPYC).", "Our DFT code, r²SCAN+SOC single point with band energies, 2 runs (18 atoms, 3×3×3 k-mesh): 13 s (with a search for the band edges over many further k-points) and 16 s (bands at 12 k-points) on 16 vCPUs (AMD EPYC).", "Together these used 19 vCPU-minutes."]}}